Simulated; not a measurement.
{"formula": "Cs2In2(Te4O10)(TeO3)2", "space_group": "P-1", "property": "an insulator's gap by self-consistent GW, the same whatever the starting functional", "method": {"name": "QSGW, starting from the crystal as relaxed in r²SCAN", "program": "VASP 6.6.1; our DFT code", "as_run": ["QSGW, by VASP on top of our DFT code's G₀W₀, on the structure that r²SCAN relaxed in our DFT code, without spin–orbit coupling or phonons. Starting from HSE06, the levels and orbitals are iterated in both G and the screening."], "by_quantity": ["band gap, least direct gap: QSGW"], "in_general": "Quasiparticle self-consistent GW iterates the levels and orbitals until they reproduce themselves, so it doesn't depend on the starting functional. Its screening lacks the attraction between electrons and holes and is too weak, so its gaps were 0.55 eV wider than measured ones on average over 154 crystals (Großmann and colleagues, 2025). Spin–orbit coupling and phonons, which both narrow gaps, are left out. Our DFT code calculates the first step and VASP the further cycles. Our own scripts extrapolate the first step in plane waves and k-points, add the cycles' change, corrected for their coarse mesh, and interpolate onto denser bands."}, "notes": ["QSGW, by VASP on top of our DFT code's G₀W₀, on the structure that r²SCAN relaxed in our DFT code, without spin–orbit coupling or phonons. Starting from HSE06, the levels and orbitals are iterated in both G and the screening."], "values": {"band_gap_by_QSGW_in_eV": 6.34, "least_direct_gap_by_QSGW_in_eV": 6.39}, "structure": {"cell": {"a": 5.831, "b": 7.849, "c": 11.349, "alpha": 79.27, "beta": 89.44, "gamma": 70.03}, "sites": [["Cs", "2i", 0.1743, 0.6128, 0.3385], ["In", "1a", 0, 0, 0], ["In", "1f", 0.5, 0, 0.5], ["Te", "2i", 0.0721, 0.8276, 0.6524], ["Te", "2i", 0.2191, 0.5136, 0.9206], ["Te", "2i", 0.4856, 0.0227, 0.1655], ["O", "2i", 0.1108, 0.4708, 0.1016], ["O", "2i", 0.1683, 0.222, 0.4278], ["O", "2i", 0.1724, 0.7611, 0.9194], ["O", "2i", 0.2278, 0.5778, 0.7341], ["O", "2i", 0.2413, 0.127, 0.9025], ["O", "2i", 0.2761, 0.8928, 0.1477], ["O", "2i", 0.2884, 0.8168, 0.5296], ["O", "2i", 0.4076, 0.0775, 0.6733]], "relaxed_in": "r²SCAN", "starting_structure": "a measured one from the Crystallography Open Database"}, "notes_on_the_results": {"notes": ["Band gap by QSGW: 6.34 eV, indirect, from a point near k = (0.26, 0.52, 0.41) to the zone-boundary point k = (0.5, 0.5, 0). The least direct gap is 6.39 eV, at the zone-boundary point k = (0.5, 0.5, 0.5). Other k-points, in another valley or along a flat band, lie so near an edge in energy that whether the gap is direct is too close to tell. Taken at face value, the valence band is 0.03 eV lower at the zone-boundary point k = (0, 0.5, 0.5) than at a point near k = (0.26, 0.52, 0.41), and the conduction band is 0.01 eV higher at the zone-boundary point k = (0.5, 0.5, 0.5) than at the zone-boundary point k = (0.5, 0.5, 0). Here k is in the reciprocal axes of the conventional cell.", "Between the two edge states HSE06 gives a gap of 4.37 eV, one step of GW from it gives 5.59 and QSGW gives 6.34.", "Spin–orbit coupling narrows r²SCAN's gap by 0.02 eV, which isn't included."], "on_the_method": {"caveats": ["The numerical error is about ±0.13 eV, its largest part from the cycles' k-mesh."], "uncertainty_of_the_calculation": {"band gap": "0.13 eV"}}}, "run_times": {"this_calculation": ["Our DFT code, G₀W₀@HSE06 quasiparticle energies with their ground state (26 atoms, 6 k-points, 1,205 bands, 100 eV screening cutoff): 72 s on 16 vCPUs (Intel Xeon).", "Our DFT code, G₀W₀@HSE06 quasiparticle energies with their ground state (26 atoms, 12 k-points, 1,205 bands, 100 eV screening cutoff): 38 s on 60 vCPUs (AMD EPYC).", "Our DFT code, G₀W₀@r²SCAN quasiparticle energies with their ground state, 2 runs (26 atoms, 2 k-points): 27 s (1,205 bands, 100 eV screening cutoff) and 87 s (1,296 bands, 105 eV screening cutoff) on 4 vCPUs (AMD EPYC).", "Our DFT code, G₀W₀@r²SCAN quasiparticle energies with their ground state (26 atoms, 2 k-points, 2,431 bands, 165 eV screening cutoff): 61 s on 16 vCPUs (AMD EPYC).", "Our DFT code, G₀W₀@r²SCAN quasiparticle energies with their ground state (26 atoms, 2 k-points, 4,685 bands, 260 eV screening cutoff): 1.8 min on 60 vCPUs (AMD EPYC).", "Our DFT code, r²SCAN single point with band energies, 2 runs (26 atoms, 24 k-points): 5 s (bands at 4 k-points) and 12 s (bands at 7 k-points) on 16 vCPUs.", "Our DFT code, r²SCAN+SOC single point with band energies (26 atoms, 24 k-points, with a search for the band edges over many further k-points): 40 s on 16 vCPUs (AMD EPYC)."]}}